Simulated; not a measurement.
{"formula": "MnTaS4", "space_group": "Pmn2_1", "property": "magnetic moments under pressure", "method": {"name": "r²SCAN+rVV10, from cells of slightly less and more volume with the shape and atoms relaxed, at 0 K", "program": "dft", "known_error": "In our tests of r²SCAN on three strongly magnetic metals, the net moment's fall with pressure was within 12% of the measured one in two of them, but three times too small in YFe₂, and in 29 crystals whose d ln m/d ln V was 1 or more, another meta-GGA found no magnetic order in half, and typically differed by a factor of two in the rest."}, "notes": ["Its molecules, chains or layers are only weakly bound to one another, so the modulus, and any slope per GPa, is rough.", "The values leave out spin–orbit coupling.", "The remaining notes are on the crystal's structure and ground state.", "Without a U, r²SCAN+rVV10 can turn an insulating sulfide or selenide with moments into a metal, as r²SCAN did GaV₄S₈ in our tests, though most such metals had no gap in HSE06 either.", "r²SCAN+rVV10 can give a metal moments that are too large, or that the real one lacks, and can choose the wrong order."], "caution": "The crystal's structure or ground state is in some doubt; see the notes after the results.", "values": {"log_moment_slope_with_log_volume": 0.41, "hydrostatic_bulk_modulus_GPa": 33.3}, "structure": {"cell": {"a": 3.366, "b": 11.644, "c": 11.723}, "sites": [["Mn", "2a", 0, 0.0382, 0], ["Mn", "2a", 0, 0.2115, 0.4984], ["Ta", "2a", 0, 0.5316, 0.9969], ["Ta", "2a", 0, 0.7072, 0.5012], ["S", "2a", 0, 0.0448, 0.3891], ["S", "2a", 0, 0.1998, 0.8784], ["S", "2a", 0, 0.3715, 0.1331], ["S", "2a", 0, 0.374, 0.6192], ["S", "2a", 0, 0.5464, 0.3655], ["S", "2a", 0, 0.7097, 0.8818], ["S", "2a", 0, 0.8714, 0.1095], ["S", "2a", 0, 0.884, 0.6175]], "relaxed_in": "r²SCAN+rVV10", "starting_structure": "a guess, made by putting other elements into another crystal's structure, and relaxing or resizing it with learned potentials"}, "ground_state": {"method": "r²SCAN+rVV10", "program": "dft", "energy_above_hull_meV_per_atom": 32, "magnetic_order": "ferromagnetic", "kind_of_order_is_decided_in_this_method": false}, "notes_on_the_results": {"notes": ["With 2% less and more volume (steps of 0.02 in ln V), and the shape and atoms relaxed, in the same magnetic order, the pressure changes by +0.74 and −0.59 GPa, which is a bulk modulus of 33.3 GPa. Each 1% of volume changes a by 0.14%, b by 0.14% and c by 0.72%.", "The integral of the spin density's size, which is 0.61 μB per atom, changes by −0.83% when squeezed and by +0.82% when stretched, so d ln m/d ln V is 0.41. The net moment changes by −0.016 and +0.015 μB per formula unit.", "The remaining notes are on the crystal's structure and ground state.", "The magnetic order is undecided, since the lowest states are too close to rank with confidence."]}, "run_times": {"this_property": ["r²SCAN+rVV10 relaxation in a fixed cell, 6 runs (24 atoms, 180 k-points, spin-polarised): from 70 s (2 steps) to 2.8 min (5 steps) on 16 vCPUs (AMD EPYC), summing to 11 min."]}}